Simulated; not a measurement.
{"formula": "KAsSe2", "space_group": "Cc", "property": "the band gap in LAK, TASK, mTASK or HLE17, semilocal stand-ins for a hybrid", "method": {"name": "a meta-GGA made for gaps, starting from the crystal as relaxed in r²SCAN+rVV10", "program": "VASP 6.6.1", "settings": {"functional": "mTASK"}, "run_in": "mTASK", "in_general": "Each meta-GGA is self-consistent on the ground state's structure and magnetic order, without spin–orbit coupling. Against measured gaps, our mean signed errors for s–p semiconductors and for insulators over 4.5 eV were: TASK +0.1 and −0.5 eV, mTASK +0.4 and +0.5, LAK −0.2 and −2.4, HLE17 −0.3 and −1.7, and r²SCAN −0.6 and −2.5. All were low for oxides with empty d shells, and TASK averaged −0.7 in oxides and fluorides. VASP gives the levels, and our own scripts find the band edges. Any check in GPAW calls Libxc through a wrapper of our own for LAK and HLE17, and makes some of its PAW files afresh.", "caveats": ["Where Na or a heavier alkali is a main cation, and any other metal is Bi or of groups 1 and 2, mTASK can make a gap far too wide.", "It is sometimes given in P1, a subgroup of this structure's Cc."]}, "notes": ["Where Na or a heavier alkali is a main cation, and any other metal is Bi or of groups 1 and 2, mTASK can make a gap far too wide. TASK gives CsK₂Sb 2.9 eV, and mTASK 3.4, for a measured 1.2 (as quoted by Aryal et al., 2025). In our 19 such crystals to which r²SCAN gives under 3.5 eV, TASK lay 1.1 eV over HSE06 on average, though HSE06 may itself be too low."], "values": {"band_gap_in_mTASK_in_eV": 2.65, "excess_of_the_least_direct_gap_over_the_band_gap_in_mTASK_in_eV": 0.08}, "structure": {"cell": {"a": 7.72, "b": 10.449, "c": 12.673, "beta": 108.74}, "sites": [["K", "4a", 0, 0.028, 0], ["K", "4a", 0.0606, 0.2808, 0.7653], ["As", "4a", 0.014, 0.4275, 0.4419], ["As", "4a", 0.0683, 0.3412, 0.173], ["Se", "4a", 0.3057, 0.4881, 0.2085], ["Se", "4a", 0.3557, 0.2259, 0.004], ["Se", "4a", 0.3409, 0.0529, 0.7416], ["Se", "4a", 0.3773, 0.1285, 0.4764]], "relaxed_in": "r²SCAN+rVV10", "starting_structure": "a calculated one from the Materials Project"}, "notes_on_the_results": {"notes": ["Band gap in mTASK, by VASP, on the structure that r²SCAN+rVV10 gave: 2.65 eV, indirect, from a point near k = (0, 0.35, 0) to the zone-boundary point k = (0, 1, 0). The least direct gap is 2.73 eV, at the zone-boundary point k = (0, 1, 0). Here k is in the reciprocal axes of the conventional cell.", "Band gap in r²SCAN+rVV10 itself, by our DFT code in the ground state: 1.77 eV, indirect, from a point near k = (0, 0.35, 0) to a point near k = (0.05, 1, −0.21)."]}, "run_times": {"this_calculation": ["VASP, mTASK ground state and band-edge search (16 atoms, 24 k-points): 11 min on 16 vCPUs (AMD EPYC)."]}}